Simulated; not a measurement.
{"defect": "interstitial C", "place": "0.7 Å into the amorphous SiO₂ from interface 1, strained Si₀.₇₅Ge₀.₂₅(001) under SiO₂", "stack": "SiO₂ on strained Si₀.₇₅Ge₀.₂₅(001)", "series": ["interstitial C in a stack of SiO₂ on strained Si₀.₇₅Ge₀.₂₅(001), by its depth at interface 1, strained Si₀.₇₅Ge₀.₂₅(001) under SiO₂"], "model": "The clean cell has 208 atoms and is 10.9 × 10.9 Å in the plane. It repeats 18 Å of Si₀.₇₅Ge₀.₂₅ and 12 Å of amorphous SiO₂, with no vacuum. In the plane the Si₀.₇₅Ge₀.₂₅ has r²SCAN's lattice constant of Si (a = 5.444 Å). The alloy is ordered, but its atoms that bond to the film's anions are all Si, and so are those that bear H. Its band edges are those of a 16-atom cell of another order, which in r²SCAN lay within 0.06 eV (about 10% of the gap) of the mean of six random 64-atom ones. The film is one small, fully bonded network of about 2.2 g/cm³, which stands in for the glass. The channel's atoms with one, two and three bonds to O number 2, 5 and 2 at interface 1, and 2, 5 and 0 at interface 2. The cell has the bonds of a model of SiO₂ on Si(001). That is one of 48 networks that were annealed by switching bonds under a model of springs, with six H atoms on chosen sorts of site. The learned potential PET-MAD relaxed the lowest, and r²SCAN chose among eight for a low energy, a clean gap, a small field in the channel and a usual density. The cell was aged until 47 anneals and pushes with PET-MAD proposed nothing that r²SCAN put 0.01 eV lower. r²SCAN then relaxed its atoms and its period. A real interface has many local structures, and this is only one. The disorder of so small a cell leaves a built-in field of about 0.5 V/nm in the film, in HSE06, which shifts its levels with depth. The alloy's order has two planes of pure Si and two of half Ge in turn, which a trend with depth will follow. The three planes beside interface 2 have no Ge.", "method": "Plane-wave PAW DFT in our DFT code, with waves that fade out about a cutoff of 510 eV and end at 561, the one k-point (¼, ¼, ¼) and 0.01 eV of Gaussian smearing. The meta-GGA r²SCAN and the screened hybrid HSE06 each relaxed all the atoms, at a fixed lattice. The learned potential PET-MAD, which knows no charge, relaxed 78 starts near this site and proposed 16 forms. Rough neutral single points, and then the relaxed states' orbitals, suggested which charges could be stable with the Fermi level between about -1.6 and 2.5 eV on HSE06's scale below. No charge past ±4 was tried, nor past ±2 in a cell that differs from the clean one only by an O atom or an added H. r²SCAN relaxed the likeliest forms, and some that were built by rule, with the charge +2, +1, 0, −1 or −2. In each charge that it held, it also relaxed any new form among the lowest two that another learned potential found from those forms and 32 or more distortions. That search had two rounds, whose starts and forms are counted together, repeats included. The second had more and other distortions, and handed up to twice as many forms to r²SCAN. HSE06 relaxed the lowest of them and further starts, with the charge +2, +1, 0, −1 or −2. Each charge's lowest state was then solved again, in every functional, with a free spin and a search for lower electronic states. A charge counts only if it stays at the defect. Its periodic images are removed by this study's own solution of Komsa and Pasquarello's model, with a Gaussian charge and a fitted dipole between layers of calculated permittivity, lined up at the far atoms. As a check, HSE06 relaxed each state again in a cell of twice the area, without that search. A layer's band edges are calculated apart, in the same functional on a k-mesh, and lined up by the potential at its inner atoms. They are the bulk material's, and lack a thin layer's confinement, though a monolayer's are those of the lone sheet. A crystal's have r²SCAN's shift from spin–orbit coupling, which nothing else has, and a glass's lie in the tails of its bands. No energy has vibrations or temperature.", "known_errors": "Against 10 measured levels of dangling bonds at Si and SiC under SiO₂, HSE06 was 0.58 eV off on average (28% of the gap). That failed our check, as it did no better between like cases than predicting no change. On Si its +1/0 levels were on average 0.31 eV too low (28%), and its 0/−1 levels 0.13 eV too high (12%). On SiC those of a C adatom over a second-layer C, which may not be the measured centre, were 2.01 eV too high (62%). Against 46 measured levels of main-group defects in bulk crystals, placed in the middle of such stacks' channels, HSE06 gave a value for 43, and was 0.13 eV off on average (7% of the gap). That missed our marks, but beat predicting no change between like cases. Against 24 measured levels of transition metals placed likewise, HSE06 was 0.18 eV off on average (13% of the gap). That passed our check. Against 9 measured levels in insulators, which are less surely assigned, HSE06 gave a value for 7, and was 0.54 eV off on average (8% of the insulator's calculated gap), mostly too low. That missed our marks, but beat predicting no change between like cases. Against 36 measured valence offsets at insulators, HSE06 was 0.73 eV off on average (36% of their size), mostly too low. That missed our marks, but beat predicting no change between like cases. HSE06's isotropic hyperfine couplings were a median of 22% from 9 measured ones. That missed our marks, but beat predicting no change between like cases. A 4×4 k-mesh moved r²SCAN's formation energies of seven defects by up to 0.03 eV (about 1%) in a stack on Si that is 12 Å wide, and a Si vacancy's by 0.18 eV (about 5%) in one of 11 Å. The search for forms had one round unless the method says two, and it can miss a lower one, above all in a glass. After one round, a harder search put some charge over 0.1 eV lower in r²SCAN in 18 of 70 random defects, by 0.55 eV on average (19% of those formation energies) and up to 1.3. After two, a third round did so in 8 of 50 others, by 0.47 eV on average (23% of those formation energies) and up to 1.0. A state with fewer than two unpaired electrons had our DFT code's light search for lower electronic states, and its standard one lowered none of 180 such states. In 139 defects, VASP's r²SCAN levels on the same structures differed by 0.02 eV on average (0.8% of the first layer's HSE06 gap).", "notes": ["In charge 0 the atoms ended in different forms in HSE06 and r²SCAN, so part of their difference is one of structure.", "In HSE06's charge 0 the added atom has pushed one of the stack's own over 2 Å away. The place given is the added atom's, and the trap may lie several Å from it.", "A cell of twice the area moves HSE06's energy of charge −2 by +0.16 eV, so the values aren't converged to better than that.", "The defect may have further levels in its own layer's wider gap, since a charge whose orbital lies in the bands of Si₀.₇₅Ge₀.₂₅ can't be kept on it here.", "At a level outside the gap of Si₀.₇₅Ge₀.₂₅, one of the two charges would in time give its carrier to those bands. It stays at the defect here, since this thin cell's gap is wider or its own atoms hold it."], "conventions": "Edges, levels and orbitals count from each functional's own valence edge of Si₀.₇₅Ge₀.₂₅, where that layer comes nearest to the defect. A formation energy has the Fermi level there, and exchanges atoms with graphite. A solid element has its r²SCAN structure, a dense k-mesh, and no spin unless it's Cr, Mn, Fe, Co or Ni. Atoms keep their numbers in the clean stack. The near atoms' places count from the defect's centre, with z across the layers. Each is at its periodic image nearest that, so a bond may cross the cell's edge. An IAO charge is an atom's charge in our DFT code's intrinsic atomic orbitals. A distortion includes any shift of whole layers against each other, which so small a cell can exaggerate.", "band_edges_eV": {"HSE06": {"Si₀.₇₅Ge₀.₂₅": {"valence": 0.0, "conduction": 0.91}, "amorphous SiO₂": {"valence": -3.79, "conduction": 3.68}}, "HISS": {"Si₀.₇₅Ge₀.₂₅": {"valence": 0.0, "conduction": 1.17}, "amorphous SiO₂": {"valence": -4.31, "conduction": 4.23}}, "TASK": {"Si₀.₇₅Ge₀.₂₅": {"valence": 0.0, "conduction": 0.84}, "amorphous SiO₂": {"valence": -3.61, "conduction": 4.89}}, "r²SCAN": {"Si₀.₇₅Ge₀.₂₅": {"valence": 0.0, "conduction": 0.57}, "amorphous SiO₂": {"valence": -3.19, "conduction": 3.18}}, "G₀W₀ from HSE06, in the bulk crystal, on HSE06's scale, with no like correction to the defect's levels": {"known_error": "G₀W₀'s edges aren't shown to be better than the hybrids'. It has no vertex terms or vibrations, its gap of Si is 1.41 eV, or 26% over the 1.12 measured at room temperature, and a start from r²SCAN made seven crystals' gaps 6 to 15% narrower.", "Si₀.₇₅Ge₀.₂₅": {"valence": -0.55, "conduction": 0.63}}}, "lowest held charges as the Fermi level rises through the gap of Si₀.₇₅Ge₀.₂₅": {"HSE06": ["0", "−1"], "HISS": ["0", "−1"], "TASK": ["0", "−1"], "r²SCAN": ["0", "−1"]}, "charge_transition_levels": [{"charges": "+1/0", "eV": {"HSE06": -0.34, "HISS": -0.19, "TASK": -0.22, "r²SCAN": -0.37}, "against Si₀.₇₅Ge₀.₂₅": {"under the valence edge": ["HSE06", "HISS", "TASK", "r²SCAN"]}, "in_HSE06": {"both_charges_can_be_the_lowest": true, "mass_weighted_distortion_angstrom_root_u": 8.7, "note": "The two charges differ in their bonds, so the distortion and any relaxation energy include that rebonding, which may have a barrier.", "from the edges of Si₀.₇₅Ge₀.₂₅, eV": {"over_valence": -0.34, "under_conduction": 1.25}, "from the edges of amorphous SiO₂, eV": {"over_valence": 3.45, "under_conduction": 4.02}, "at the fixed atoms of charge +1": {"vertical_level_eV": 0.11, "relaxation_energy_eV": 0.44}, "eV in a cell of twice the area": -0.33}}, {"charges": "0/−1", "eV": {"HSE06": 0.72, "HISS": 0.95, "TASK": 0.06, "r²SCAN": 0.35}, "against Si₀.₇₅Ge₀.₂₅": {"in the gap": ["HSE06", "HISS", "TASK", "r²SCAN"]}, "in_HSE06": {"both_charges_can_be_the_lowest": true, "mass_weighted_distortion_angstrom_root_u": 10.3, "note": "The two charges differ in their bonds, so the distortion and any relaxation energy include that rebonding, which may have a barrier.", "from the edges of Si₀.₇₅Ge₀.₂₅, eV": {"over_valence": 0.72, "under_conduction": 0.19}, "from the edges of amorphous SiO₂, eV": {"over_valence": 4.51, "under_conduction": 2.96}, "at the fixed atoms of charge −1": {"vertical_level_eV": 0.28, "relaxation_energy_eV": 0.44}, "eV in a cell of twice the area": 0.71}}, {"charges": "−1/−2", "eV": {"HSE06": 1.19, "HISS": 1.6, "TASK": 1.02, "r²SCAN": 0.79}, "against Si₀.₇₅Ge₀.₂₅": {"over the conduction edge": ["HSE06", "HISS", "TASK", "r²SCAN"]}, "in_HSE06": {"both_charges_can_be_the_lowest": true, "mass_weighted_distortion_angstrom_root_u": 4.9, "from the edges of Si₀.₇₅Ge₀.₂₅, eV": {"over_valence": 1.19, "under_conduction": -0.27}, "from the edges of amorphous SiO₂, eV": {"over_valence": 4.97, "under_conduction": 2.5}, "at the fixed atoms of charge −2": {"vertical_level_eV": 0.76, "relaxation_energy_eV": 0.42}, "eV in a cell of twice the area": 1.3}}], "U = E(q+1) + E(q−1) − 2E(q), in eV, by q": {"0": {"HSE06": 1.06, "HISS": 1.14, "TASK": 0.28, "r²SCAN": 0.72}, "−1": {"HSE06": 0.46, "HISS": 0.65, "TASK": 0.96, "r²SCAN": 0.45}}, "charge_states": [{"charge": "+1", "formation_energy_eV": {"HSE06": 2.1, "HISS": 1.85, "r²SCAN": 2.11}, "in_HSE06": {"net_spin_moment_mu_B": 1, "atoms": [{"atom": "C209", "bonds_angstrom": {"Si105": 1.844, "Si125": 1.856, "Ge103": 1.869}, "bond_angles_degrees": [107.8, 115.0, 135.9], "iao_charge": -0.88}, {"atom": "Ge103", "bonds_angstrom": {"C209": 1.869, "Si96": 2.307, "Ge95": 2.369}, "bond_angles_degrees": [116.1, 119.9, 123.7], "iao_charge": 0.54, "iao_charge_in_the_clean_stack": -0.24}, {"atom": "Si105", "bonds_angstrom": {"O200": 1.625, "O174": 1.635, "C209": 1.844, "Si100": 2.367}, "bond_angles_degrees": [97.4, 103.9, 108.1, 112.2, 113.5, 121.4], "iao_charge": 1.29, "iao_charge_in_the_clean_stack": 1.06}, {"atom": "Si125", "bonds_angstrom": {"O201": 1.609, "O191": 1.634, "O152": 1.638, "C209": 1.856}, "bond_angles_degrees": [104.9, 105.3, 106.6, 109.8, 112.8, 117.5], "iao_charge": 1.7, "iao_charge_in_the_clean_stack": 1.51}], "new_bonds_angstrom": {"Ge103–C209": 1.87, "Si105–C209": 1.84, "Si125–C209": 1.86}, "broken_bonds_angstrom": {"Ge103–Si105": 3.0, "Ge103–Si125": 3.14}, "largest_move_of_a_host_atom_angstrom": {"within 5 Å": 0.76, "beyond": 0.26}, "hirshfeld_spins": {"C209": 0.56}, "hyperfine_couplings_MHz": [{"atom": "C209", "isotope": "C-13", "isotropic": 67.6, "principal_values": [5.4, 5.9, 191.4]}, {"atom": "Si125", "isotope": "Si-29", "isotropic": 34.4, "principal_values": [32.7, 34.7, 35.7]}, {"atom": "Si96", "isotope": "Si-29", "isotropic": -12.7, "principal_values": [-31.9, -3.2, -2.9]}, {"atom": "Si105", "isotope": "Si-29", "isotropic": 24.2, "principal_values": [20.4, 24.9, 27.4]}], "localised_orbitals": [{"eV": 0.06, "spin": "down", "filling": 0.0, "share_on_the_near_atoms": 0.84, "largest_shares": {"C209": 0.51}}, {"eV": 0.17, "spin": "up", "filling": 0.0, "share_on_the_near_atoms": 0.66, "largest_shares": {"Ge103": 0.44}}, {"eV": 0.17, "spin": "down", "filling": 0.0, "share_on_the_near_atoms": 0.66, "largest_shares": {"Ge103": 0.44}}], "included_correction_for_periodic_images_eV": -0.01, "near_atoms_angstrom": {"C209": [0.04, -0.03, -0.02], "Si105": [-1.37, 1.13, 0.28], "Si125": [1.08, -1.16, 1.01], "Ge103": [0.16, -0.3, -1.87], "O200": [-2.32, 0.31, 1.32], "O191": [2.62, -0.83, 0.59], "O152": [0.62, -2.68, 0.58], "O174": [-0.93, 2.53, 1.0], "O201": [0.99, -1.0, 2.61], "O196": [3.12, 1.62, -0.31], "Si100": [-2.6, 2.07, -1.51], "Si96": [1.58, 1.01, -3.13], "Ge95": [-1.21, -1.8, -3.08], "O203": [-1.81, -3.3, -0.31], "Si131": [3.73, 0.36, 0.52], "Si104": [2.57, 2.46, -1.58], "H106": [-3.51, 2.93, -0.69]}}, "change of HSE06's formation energy in a cell of twice the area, eV": 0.05, "higher_forms_without_the_electronic_search": {"r²SCAN": [{"eV_higher": 0.97, "net_spin_moment_mu_B": 1, "new_bonds_angstrom": {"Si100–O174": 1.7, "Ge103–O174": 2.11, "Ge103–C209": 1.87, "Si105–Si135": 2.42, "Si105–C209": 1.8, "Si125–C209": 1.79}, "broken_bonds_angstrom": {"Si100–Si105": 3.07, "Ge103–Si105": 2.74, "Ge103–Si125": 3.19, "Si135–O174": 3.67}}, {"eV_higher": 2.61, "net_spin_moment_mu_B": 1, "new_bonds_angstrom": {"Ge103–C209": 1.98, "Si125–C209": 1.84, "O200–C209": 1.45}, "broken_bonds_angstrom": {"Ge103–Si125": 3.33}}]}}, {"charge": "0", "formation_energy_eV": {"HSE06": 1.77, "HISS": 1.66, "r²SCAN": 1.74}, "in_HSE06": {"net_spin_moment_mu_B": 0, "atoms": [{"atom": "C209", "bonds_angstrom": {"Si105": 1.715, "Si125": 1.78, "Ge103": 1.882}, "bond_angles_degrees": [105.8, 126.2, 126.5], "iao_charge": -1.22}, {"atom": "Si100", "bonds_angstrom": {"H106": 1.594, "Si92": 2.332, "Ge93": 2.363, "Ge103": 2.417}, "bond_angles_degrees": [94.8, 102.4, 107.6, 114.7, 114.8, 119.8], "iao_charge": 0.19, "iao_charge_in_the_clean_stack": 0.06}, {"atom": "Si105", "bonds_angstrom": {"O200": 1.611, "O174": 1.627, "H106": 1.695, "C209": 1.715}, "bond_angles_degrees": [89.6, 95.7, 106.7, 116.1, 116.4, 125.7], "iao_charge": 1.5, "iao_charge_in_the_clean_stack": 1.06}, {"atom": "Ge103", "bonds_angstrom": {"C209": 1.882, "Si96": 2.322, "Ge95": 2.381, "Si100": 2.417}, "bond_angles_degrees": [98.8, 99.5, 104.7, 108.6, 117.8, 123.1], "iao_charge": 0.28, "iao_charge_in_the_clean_stack": -0.24}, {"atom": "Si125", "bonds_angstrom": {"O201": 1.637, "O191": 1.655, "O152": 1.656, "C209": 1.78}, "bond_angles_degrees": [105.0, 107.1, 108.9, 110.3, 111.3, 114.0], "iao_charge": 1.68, "iao_charge_in_the_clean_stack": 1.51}], "new_bonds_angstrom": {"Si100–Ge103": 2.42, "Ge103–C209": 1.88, "Si105–H106": 1.69, "Si105–C209": 1.71, "Si125–C209": 1.78}, "broken_bonds_angstrom": {"Si100–Si105": 2.84, "Ge103–Si105": 2.87, "Ge103–Si125": 3.27}, "largest_move_of_a_host_atom_angstrom": {"within 5 Å": 2.2, "beyond": 0.55}, "included_correction_for_periodic_images_eV": 0.0, "near_atoms_angstrom": {"C209": [0.0, 0.0, 0.0], "Si105": [-1.23, 1.02, 0.63], "Si125": [1.01, -1.13, 0.93], "Ge103": [-0.22, 0.02, -1.87], "O191": [2.61, -0.86, 0.61], "O200": [-2.28, 0.33, 1.63], "O152": [0.65, -2.71, 0.55], "O201": [0.87, -0.98, 2.55], "H106": [-2.39, 1.57, -0.48], "O174": [-1.02, 2.55, 1.15], "Si100": [-2.05, 1.59, -2.04], "O196": [3.14, 1.58, -0.38], "Si96": [1.48, 0.96, -3.14], "Si131": [3.7, 0.33, 0.48], "Ge95": [-1.17, -1.78, -3.09], "O203": [-1.8, -3.35, -0.36], "Si104": [2.52, 2.39, -1.64], "Ge93": [-1.17, 3.64, -2.82], "Si92": [-3.99, 0.73, -2.99]}}, "change of HSE06's formation energy in a cell of twice the area, eV": 0.06, "higher_forms_without_the_electronic_search": {"HSE06": [{"eV_higher": 0.08, "net_spin_moment_mu_B": 0, "new_bonds_angstrom": {"Ge103–C209": 1.83, "Si105–C209": 1.77, "Si125–C209": 1.79}, "broken_bonds_angstrom": {"Ge103–Si105": 2.89, "Ge103–Si125": 3.05}}], "r²SCAN": [{"eV_higher": 0.48, "net_spin_moment_mu_B": 0, "new_bonds_angstrom": {"Si100–O200": 1.69, "Ge103–O200": 2.18, "Ge103–C209": 1.85, "Si105–Si117": 2.34, "Si105–C209": 1.75, "Si125–C209": 1.76}, "broken_bonds_angstrom": {"Si100–Si105": 3.09, "Ge103–Si125": 3.16, "Si117–O200": 3.73}}, {"eV_higher": 0.65, "net_spin_moment_mu_B": 0, "new_bonds_angstrom": {"Ge103–C209": 1.91, "Si105–C209": 1.82, "Si125–C209": 1.84}, "broken_bonds_angstrom": {"Ge103–Si105": 3.38, "Ge103–Si125": 2.78}}, {"eV_higher": 2.42, "net_spin_moment_mu_B": 0, "new_bonds_angstrom": {"Si105–C209": 1.92, "Si117–C209": 1.89, "O200–C209": 1.23}, "broken_bonds_angstrom": {"Si105–O200": 2.77, "Si117–O200": 2.66}}, {"eV_higher": 2.49, "net_spin_moment_mu_B": 0, "new_bonds_angstrom": {"Ge103–C209": 2.23, "Si105–C209": 1.88, "Si125–C209": 1.86, "O200–C209": 1.46}, "broken_bonds_angstrom": {"Ge103–Si125": 3.12, "Si105–O200": 2.71}}]}}, {"charge": "−1", "formation_energy_eV": {"HSE06": 2.49, "HISS": 2.61, "r²SCAN": 2.09}, "in_HSE06": {"net_spin_moment_mu_B": 1, "atoms": [{"atom": "C209", "bonds_angstrom": {"Si105": 1.756, "Si125": 1.775, "Ge103": 1.87}, "bond_angles_degrees": [105.6, 115.6, 137.3], "iao_charge": -1.21}, {"atom": "Ge103", "bonds_angstrom": {"C209": 1.87, "Si96": 2.304, "Ge95": 2.372}, "bond_angles_degrees": [108.7, 119.7, 122.1], "iao_charge": 0.26, "iao_charge_in_the_clean_stack": -0.24}, {"atom": "Si105", "bonds_angstrom": {"O200": 1.655, "O174": 1.674, "C209": 1.756, "Si100": 2.374}, "bond_angles_degrees": [93.4, 102.2, 107.4, 110.1, 116.8, 124.1], "iao_charge": 1.26, "iao_charge_in_the_clean_stack": 1.06}, {"atom": "Si125", "bonds_angstrom": {"O201": 1.643, "O191": 1.663, "O152": 1.669, "C209": 1.775}, "bond_angles_degrees": [102.6, 105.6, 108.6, 109.5, 111.1, 118.8], "iao_charge": 1.64, "iao_charge_in_the_clean_stack": 1.51}], "new_bonds_angstrom": {"Ge103–C209": 1.87, "Si105–C209": 1.76, "Si125–C209": 1.77}, "broken_bonds_angstrom": {"Ge103–Si105": 3.07, "Ge103–Si125": 2.9}, "largest_move_of_a_host_atom_angstrom": {"within 5 Å": 0.78, "beyond": 0.31}, "hirshfeld_spins": {"Ge103": 0.49}, "hyperfine_couplings_MHz": [{"atom": "Ge103", "isotope": "Ge-73", "isotropic": -96.0, "principal_values": [-150.0, -69.5, -68.6]}, {"atom": "Si84", "isotope": "Si-29", "isotropic": -34.1, "principal_values": [-43.9, -29.5, -29.0]}, {"atom": "Si87", "isotope": "Si-29", "isotropic": -35.8, "principal_values": [-43.3, -32.6, -31.4]}, {"atom": "C209", "isotope": "C-13", "isotropic": 5.7, "principal_values": [1.6, 2.0, 13.5]}], "localised_orbitals": [{"eV": 0.15, "spin": "up", "filling": 1.0, "share_on_the_near_atoms": 0.75, "largest_shares": {"C209": 0.39, "Ge95": 0.08, "Si96": 0.07, "Ge103": 0.06}}, {"eV": 0.19, "spin": "down", "filling": 1.0, "share_on_the_near_atoms": 0.75, "largest_shares": {"C209": 0.38, "Ge95": 0.08, "Si96": 0.08}}, {"eV": 0.39, "spin": "up", "filling": 1.0, "share_on_the_near_atoms": 0.66, "largest_shares": {"Ge103": 0.42, "Si96": 0.06}}], "included_correction_for_periodic_images_eV": 0.09, "near_atoms_angstrom": {"C209": [0.07, -0.04, 0.03], "Si105": [-1.29, 1.04, 0.28], "Si125": [1.06, -1.14, 1.01], "Ge103": [0.41, -0.51, -1.75], "O200": [-2.37, 0.37, 1.34], "O174": [-0.96, 2.51, 1.0], "O191": [2.67, -0.88, 0.66], "O152": [0.69, -2.73, 0.69], "O201": [1.02, -0.99, 2.64], "O196": [3.15, 1.58, -0.34], "Si100": [-2.55, 2.03, -1.48], "Si96": [1.53, 0.97, -3.12], "Ge95": [-1.15, -1.72, -3.06], "O203": [-1.75, -3.3, -0.34], "Si131": [3.73, 0.32, 0.51], "Si104": [2.54, 2.41, -1.6], "H106": [-3.49, 2.91, -0.72]}}, "change of HSE06's formation energy in a cell of twice the area, eV": 0.04}, {"charge": "−2", "formation_energy_eV": {"HSE06": 3.67, "HISS": 4.2, "r²SCAN": 2.88}, "in_HSE06": {"net_spin_moment_mu_B": 0, "atoms": [{"atom": "C209", "bonds_angstrom": {"Si105": 1.747, "Si125": 1.765, "Ge103": 1.94}, "bond_angles_degrees": [97.3, 126.8, 134.4], "iao_charge": -1.2}, {"atom": "Ge103", "bonds_angstrom": {"C209": 1.94, "Si96": 2.35, "Ge95": 2.413}, "bond_angles_degrees": [97.7, 107.6, 111.0], "iao_charge": -0.01, "iao_charge_in_the_clean_stack": -0.24}, {"atom": "Si105", "bonds_angstrom": {"O200": 1.67, "O174": 1.692, "C209": 1.747, "Si100": 2.383}, "bond_angles_degrees": [91.9, 100.3, 105.6, 110.4, 118.2, 126.5], "iao_charge": 1.23, "iao_charge_in_the_clean_stack": 1.06}, {"atom": "Si125", "bonds_angstrom": {"O201": 1.655, "O191": 1.669, "O152": 1.676, "C209": 1.765}, "bond_angles_degrees": [100.6, 103.7, 109.5, 109.7, 111.3, 121.2], "iao_charge": 1.61, "iao_charge_in_the_clean_stack": 1.51}], "new_bonds_angstrom": {"Ge103–C209": 1.94, "Si105–C209": 1.75, "Si125–C209": 1.77}, "broken_bonds_angstrom": {"Ge103–Si105": 3.3, "Ge103–Si125": 2.78}, "largest_move_of_a_host_atom_angstrom": {"within 5 Å": 1.14, "beyond": 0.35}, "localised_orbitals": [{"eV": 0.76, "spin": "both", "filling": 1.0, "share_on_the_near_atoms": 0.66, "largest_shares": {"Ge103": 0.29, "C209": 0.14, "Ge95": 0.11, "Si84": 0.04}}, {"eV": 0.88, "spin": "both", "filling": 1.0, "share_on_the_near_atoms": 0.73, "largest_shares": {"C209": 0.28, "Ge103": 0.15, "Si96": 0.13}}], "included_correction_for_periodic_images_eV": 0.19, "near_atoms_angstrom": {"C209": [0.15, -0.11, -0.02], "Si105": [-1.2, 0.97, 0.22], "Si125": [1.09, -1.15, 1.04], "Ge103": [0.75, -0.86, -1.71], "O200": [-2.3, 0.31, 1.29], "O174": [-0.91, 2.46, 0.96], "O191": [2.72, -0.91, 0.76], "O152": [0.73, -2.77, 0.79], "O201": [1.04, -0.98, 2.69], "Si96": [1.43, 0.93, -3.08], "O196": [3.14, 1.56, -0.34], "Si100": [-2.51, 2.0, -1.49], "Ge95": [-1.11, -1.6, -3.04], "O203": [-1.7, -3.26, -0.37], "Si131": [3.74, 0.32, 0.51], "Si104": [2.5, 2.37, -1.61], "H106": [-3.44, 2.85, -0.67]}}, "change of HSE06's formation energy in a cell of twice the area, eV": 0.16, "higher_forms_without_the_electronic_search": {"r²SCAN": [{"eV_higher": 0.66, "net_spin_moment_mu_B": 0, "new_bonds_angstrom": {"Si100–O200": 1.63, "Ge103–C209": 1.95, "Si105–Si117": 2.35, "Si105–C209": 1.75, "Si125–C209": 1.76}, "broken_bonds_angstrom": {"Si100–Si105": 3.05, "Ge103–Si105": 3.32, "Ge103–Si125": 2.8, "Si117–O200": 3.42}}]}}], "charges_tried_and_not_held": {"HSE06": {"+2": "a hole lay in the stack's own filled states, wholly or in part"}, "r²SCAN": {"+2": "a hole lay in the stack's own filled states, wholly or in part"}}, "agreement_of_the_functionals": {"formation_energies_of_one_sign": "4 of 4"}, "run_times": ["r²SCAN relaxation in our DFT code (208 atoms): 37 s on 16 vCPUs (AMD EPYC).", "search of the defect's forms with the learned potential PET-MAD, 2 runs (209 atoms): 346 to 526 s each on 16 vCPUs (AMD EPYC).", "r²SCAN single point with a search for lower states in our DFT code (208 atoms): 97 s on 16 vCPUs (AMD EPYC).", "r²SCAN rough single points on the proposed forms in our DFT code, 2 runs (209 atoms): 92 to 96 s each on 16 vCPUs (Intel Xeon 6975P-C).", "r²SCAN relaxation in our DFT code, 26 runs (208 to 209 atoms): 11 to 31 s each on one H100.", "relaxations with a learned potential, and not DFT, 8 runs (209 atoms): 5 to 12 s each on one shared H100.", "r²SCAN single point with a search for lower states in our DFT code, 4 runs (209 atoms): 13 to 23 s each on one H100.", "HSE06 relaxation in our DFT code (208 atoms): 221 s on 16 vCPUs (AMD EPYC).", "HSE06 single point with a search for lower states in our DFT code, 8 runs (208 to 209 atoms): 29 to 46 s each on one H100.", "HSE06 relaxation in our DFT code, 10 runs (209 to 417 atoms): 16 to 73 s each on one H100.", "HISS single point with a search for lower states in our DFT code, 4 runs (209 atoms): 45 to 48 s each on one H100.", "HISS single point with a search for lower states in our DFT code (208 atoms): 58 s on one H200.", "TASK single point with a search for lower states in our DFT code, 4 runs (209 atoms): 11 to 15 s each on one H100.", "TASK single point with a search for lower states in our DFT code (208 atoms): 91 s on 16 vCPUs (AMD EPYC).", "HSE06 relaxation in our DFT code (416 atoms): 40 s on one H200."]}